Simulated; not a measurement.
{"formula": "C18H10Cl8CuF4N2S2", "space_group": "P-1", "property": "electric field gradients and quadrupole couplings", "method": {"name": "r²SCAN+rVV10", "program": "dft", "known_error": "In our tests on 74 crystals, none a known magnet or with a U, 83 quadrupole couplings lay typically 10% from the measured ones, but small ones can be far off, and in four salts with nearly degenerate d orbitals Fe's Mössbauer splittings were mostly 1.6 to 3 times too large."}, "notes": ["The gradients are for atoms at rest. Vzz is the tensor's principal value of largest size. A coupling is the size of eQVzz/h, for the isotope's tabulated quadrupole moment Q (Stone, IAEA, INDC(NDS)-0833, 2021). A site's number counts its element's sites in the structure's order.", "The gradients are those of the magnetic state, whose order, uneven filling of the orbitals or slight distortion can give a site a gradient or an asymmetry that the structure's symmetry forbids. Where it makes a site's atoms differ, the largest is given. An NQR line leaves out the hyperfine field of that order, which would split it.", "Our tests had no ²H, and no ¹⁴N in a molecule. Where water or a CH₃, NH₃ or NH₄ group turns, a measured coupling is an average, and can be far smaller.", "The remaining notes are on the crystal's structure and ground state.", "r²SCAN binds monovalent Cu in halides too weakly against divalent Cu and the metal, by 0.3 to 0.5 eV for each Cu atom in our tests against measurement. So it makes the real CuCl, CuBr and CuI unstable, and halides with less Cu too stable.", "Without a U, the gap in r²SCAN+rVV10 of a compound with moments on an open d shell can be several times too narrow.", "r²SCAN+rVV10 can choose the wrong magnetic order, or give one to a crystal that really has none."], "caution": "Some of these results are doubtful; see the notes after them.", "values": {"sites": {"N": {"Vzz_1e21_V_per_m2": -5.26, "asymmetry": 0.17, "isotope": "14N", "quadrupole_coupling_size_MHz": 2.6, "highest_NQR_line_MHz": 2.06}, "H1": {"Vzz_1e21_V_per_m2": 2.87, "asymmetry": 0.07, "isotope": "2H", "quadrupole_coupling_size_MHz": 0.198, "highest_NQR_line_MHz": 0.152}, "H2": {"Vzz_1e21_V_per_m2": 2.56, "asymmetry": 0.01, "isotope": "2H", "quadrupole_coupling_size_MHz": 0.177, "highest_NQR_line_MHz": 0.133}, "H3": {"Vzz_1e21_V_per_m2": 2.74, "asymmetry": 0.05, "isotope": "2H", "quadrupole_coupling_size_MHz": 0.189, "highest_NQR_line_MHz": 0.145}, "H4": {"Vzz_1e21_V_per_m2": 2.78, "asymmetry": 0.08, "isotope": "2H", "quadrupole_coupling_size_MHz": 0.192, "highest_NQR_line_MHz": 0.148}, "H5": {"Vzz_1e21_V_per_m2": 2.87, "asymmetry": 0.06, "isotope": "2H", "quadrupole_coupling_size_MHz": 0.198, "highest_NQR_line_MHz": 0.152}, "Cu": {"Vzz_1e21_V_per_m2": -4.2, "asymmetry": 0.23, "Vzz_axis": "at 89° to its shortest bond (to N)", "isotope": "63Cu", "quadrupole_coupling_size_MHz": 22.4, "highest_NQR_line_MHz": 11.3}, "C1": {"Vzz_1e21_V_per_m2": 2.62, "asymmetry": 0.3}, "C2": {"Vzz_1e21_V_per_m2": -1.95, "asymmetry": 0.45}, "C3": {"Vzz_1e21_V_per_m2": 4.03, "asymmetry": 0.09}, "C4": {"Vzz_1e21_V_per_m2": -4.4, "asymmetry": 0.04}, "C5": {"Vzz_1e21_V_per_m2": -3.06, "asymmetry": 0.93}, "C6": {"Vzz_1e21_V_per_m2": 3.07, "asymmetry": 0.07}, "C7": {"Vzz_1e21_V_per_m2": 3.71, "asymmetry": 0.75}, "C8": {"Vzz_1e21_V_per_m2": -1.37, "asymmetry": 0.74}, "C9": {"Vzz_1e21_V_per_m2": 3.8, "asymmetry": 0.73}, "S": {"Vzz_1e21_V_per_m2": -27.4, "asymmetry": 0.64, "isotope": "33S", "quadrupole_coupling_size_MHz": 46.0, "highest_NQR_line_MHz": 24.5}, "Cl1": {"Vzz_1e21_V_per_m2": 38.2, "asymmetry": 0.02, "isotope": "35Cl", "quadrupole_coupling_size_MHz": 75.4, "highest_NQR_line_MHz": 37.7}, "Cl2": {"Vzz_1e21_V_per_m2": 13.2, "asymmetry": 0.25, "isotope": "35Cl", "quadrupole_coupling_size_MHz": 26.2, "highest_NQR_line_MHz": 13.2}, "Cl3": {"Vzz_1e21_V_per_m2": 37.7, "asymmetry": 0.02, "isotope": "35Cl", "quadrupole_coupling_size_MHz": 74.5, "highest_NQR_line_MHz": 37.2}, "Cl4": {"Vzz_1e21_V_per_m2": 38.3, "asymmetry": 0.02, "isotope": "35Cl", "quadrupole_coupling_size_MHz": 75.6, "highest_NQR_line_MHz": 37.8}, "F1": {"Vzz_1e21_V_per_m2": 28.6, "asymmetry": 0.16}, "F2": {"Vzz_1e21_V_per_m2": 28.7, "asymmetry": 0.17}}}, "structure": {"cell": {"a": 7.287, "b": 8.85, "c": 10.854, "alpha": 101.07, "beta": 107.68, "gamma": 102.72}, "sites": [["N", "2i", 0.0659, 0.7957, 0.9539], ["H", "2i", 0.1622, 0.5871, 0.2374], ["H", "2i", 0.1344, 0.9474, 0.6443], ["H", "2i", 0.1859, 0.3965, 0.86], ["H", "2i", 0.3672, 0.8992, 0.0727], ["H", "2i", 0.4589, 0.6477, 0.0202], ["Cu", "1a", 0, 0, 0], ["C", "2i", 0.0412, 0.4823, 0.1684], ["C", "2i", 0.0795, 0.3363, 0.1317], ["C", "2i", 0.1536, 0.5098, 0.8861], ["C", "2i", 0.2043, 0.8739, 0.5925], ["C", "2i", 0.2547, 0.788, 1.0064], ["C", "2i", 0.3041, 0.647, 0.9756], ["C", "2i", 0.3603, 0.3491, 0.4546], ["C", "2i", 0.4112, 0.4205, 0.3609], ["C", "2i", 0.4476, 0.4272, 0.5912], ["S", "2i", 0.3236, 0.3117, 0.1894], ["Cl", "2i", 0.089, 0.8422, 0.4169], ["Cl", "2i", 0.166, 0.1001, 0.8736], ["Cl", "2i", 0.1654, 0.6882, 0.6344], ["Cl", "2i", 0.4643, 0.9772, 0.6491], ["F", "2i", 0.228, 0.2034, 0.4139], ["F", "2i", 0.3933, 0.3546, 0.6768]], "relaxed_in": "r²SCAN+rVV10", "starting_structure": "a measured one from the Crystallography Open Database"}, "ground_state": {"method": "r²SCAN+rVV10", "program": "dft", "energy_above_hull_meV_per_atom": 282, "magnetic_order": "ferromagnetic", "kind_of_order_is_decided_in_this_method": false}, "notes_on_the_results": {"notes": ["By Löwdin's projections, Cu's d orbitals hold 9.39 electrons, and dxy + dx²−y² − (dxz + dyz)/2 − dz² is −0.50, with z along the axis of Vzz. These counts move charge from anions to cations, so they compare only between sites with like neighbours, and to about 0.03 electron. A positive imbalance makes Vzz more positive, but uneven p orbitals, which aren't counted, often outweigh it.", "Where the asymmetry is near 1, Vzz's sign and axis say little.", "The remaining notes are on the crystal's structure and ground state.", "Its volume ends 6% smaller than in the measured structure from which it began. The calculation leaves out thermal and zero-point expansion.", "The magnetic order is undecided, since the lowest states are too close to rank with confidence. The spins lie 7.3 Å or more apart and hardly couple, so they would be paramagnetic at all but the lowest temperatures.", "The gap depends on the order: in r²SCAN+rVV10 and on the same k-points, another state, with opposed spins and no net moment, has a gap that is 0.08 eV wider."]}, "run_times": {"this_property": ["r²SCAN+rVV10 single point with electric field gradients (45 atoms, 72 k-points, spin-polarised): 1.7 min on 16 vCPUs (AMD EPYC).", "r²SCAN+rVV10 single point (45 atoms, 72 k-points, spin-polarised): 2.0 min on 16 vCPUs (AMD EPYC).", "Together these used 59 vCPU-minutes."]}}